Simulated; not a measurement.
{"formula": "CaLaGe", "space_group": "P-62m", "property": "plasma frequency and Fermi velocity", "method": {"name": "r²SCAN", "program": "The DFT code and BoltzTraP2 26.3.1", "known_error": "In our tests on 28 metals, its plasma frequencies missed the measured ones by 13% in the median and were mostly too high, most of all in the magnets Fe and FeSn, at 1.7 and 2.6 times the measured."}, "notes": ["BoltzTraP2 interpolated the bands from 450 irreducible k-points. The sums over the Fermi surface are at 300 K, without spin–orbit coupling. The plasma frequency is Drude's, unscreened. All electrons are taken to have one mean free path λ, which isn't calculated. Correlations that make electrons heavier are left out.", "These are the figures of the magnetic order that is given, and can change much with that order.", "The remaining notes are on the crystal's structure and ground state.", "r²SCAN can give a metal moments that are too large, or that the real one lacks, and can choose the wrong order."], "caution": "Some of these results are doubtful; see the notes after them.", "values": {"plasma_frequency_eV": 0.87, "rms_fermi_velocity_1e5_m_per_s": 2.13, "resistivity_times_mean_free_path_1e-16_ohm_m2": 156, "lowest_plasma_frequency_eV": 0.78, "highest_plasma_frequency_eV": 0.91, "resistivity_times_mean_free_path_along_best_axis_1e-16_ohm_m2": 150, "resistivity_times_mean_free_path_along_worst_axis_1e-16_ohm_m2": 168, "spin_polarisation_of_current_percent": 78}, "structure": {"cell": {"a": 8.139, "c": 4.565}, "sites": [["Ca", "3f", 0.2592, 0, 0], ["La", "3g", 0.6027, 0, 0.5], ["Ge", "1b", 0, 0, 0.5], ["Ge", "2c", "1/3", "2/3", 0]], "relaxed_in": "r²SCAN", "starting_structure": "a calculated one from the Alexandria database"}, "ground_state": {"method": "r²SCAN", "program": "dft", "energy_above_hull_meV_per_atom": 31, "magnetic_order": "ferromagnetic"}, "notes_on_the_results": {"notes": ["The plasma frequency is 0.91 eV in the ab plane and 0.78 along c, with a root mean square of 0.87.", "The resistivity times λ is 150 × 10⁻¹⁶ Ω m² in the ab plane and 168 along c, with a harmonic mean of 156.", "The mean plasma frequency is 0.82 eV for the majority spin and 0.29 eV for the minority spin, which add in squares. In these sums the two spins have 0.18 and 0.01 states per eV and atom, with root-mean-square velocities of 2.04 and 3.95 × 10⁵ m/s. With one relaxation time, the current's spin polarisation is 78%, in favour of the majority spin.", "In this method it has few carriers, whose number rests on a slight overlap of the bands, so these figures are only rough."]}, "run_times": {"this_property": ["r²SCAN single point with band energies, 7 runs (9 atoms, 396 k-points, spin-polarised): from 17 s (bands at 42 k-points) to 60 s (bands at 320 k-points) on 16 vCPUs (AMD EPYC), summing to 4.7 min.", "BoltzTraP2, band interpolation and Boltzmann transport, 4 runs (9 atoms, 9 bands): from 3 s (42 irreducible k-points) to 5 s (450 irreducible k-points) on 4 vCPUs (AMD EPYC), summing to 15 s.", "Together these used 76 vCPU-minutes."]}}